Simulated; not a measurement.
{"formula": "ScNi2In", "space_group": "Fm-3m", "property": "surface energy and work function", "of": {"face": "(1 0 0)", "terminations": ["2 Ni, with ScIn at 1.56 Å beneath it as cut", "ScIn, with 2 Ni at 1.56 Å beneath it as cut"]}, "method": {"name": "r²SCAN on a slab", "program": "dft", "known_error": "In our r²SCAN tests, work functions were 0.2 eV too low on average and up to 0.7 (37 faces of 16 crystals), and five elements' mean surface energies within 21% of measurement; compounds' are untested."}, "notes": ["The slab has no spin, so any moment that Ni would take up at the face is left out.", "The surface stress is rough: in our test on one face of a metal, it went from 0.8 to 1.9 N/m with the mesh and the thickness.", "The cut breaks 20.7 Ni–In (2.69 Å), 20.7 Sc–Ni (2.69 Å), 10.3 Ni–Ni (3.11 Å) and 10.3 Sc–In (3.11 Å) bonds per nm², for the two new faces together.", "The slab's two sides differ, so its energy and stress are their means, and any pair of numbers is in the order of the terminations.", "The slab is bare and stoichiometric. A learned potential (PET-OMat) chose its cut and starting positions, from which r²SCAN relaxed it, with its middle held. A reconstruction may have been missed, and no other thickness was tried."], "values": {"mean_surface_energy_J_per_m2": 1.89, "work_function_eV": [4.44, 3.74], "mean_tensile_surface_stress_averaged_over_directions_N_per_m": 1.7, "outer_atoms_move_out_from_slab_middle_A": [{"Ni": -0.17}, {"Sc": -0.02, "In": 0.01}]}, "structure": {"cell": {"a": 6.221}, "sites": [["Sc", "4a", 0, 0, 0], ["Ni", "8c", 0.25, 0.25, 0.25], ["In", "4b", 0.5, 0.5, 0.5]], "relaxed_in": "r²SCAN", "starting_structure": "a calculated one from the Materials Project", "slab": {"atoms": 20, "thickness_A": 15.6, "surface_cell": {"a": 4.4, "b": 4.4, "gamma": 90.0}}}, "ground_state": {"method": "r²SCAN", "program": "dft", "energy_above_hull_meV_per_atom": 7, "magnetic_order": "none"}, "notes_on_the_results": {"notes": ["Another cut of this face gives 1.9 J/m²."]}, "run_times": {"this_property": ["The learned potential PET-OMat, first guess at the structure, which DFT may not use (4 atoms): 8 s on 4 vCPUs (AMD EPYC).", "The learned potential PET-OMat, screening and relaxations of candidate slabs, 3 runs (at most 112 atoms): from 22 s (1 face) to 76 s (8 faces) on 16 vCPUs, summing to 2.1 min.", "r²SCAN relaxation in a fixed cell, 5 runs (cell with vacuum): from 20 s (16 atoms, 81 k-points, 4 steps) to 69 s (32 atoms, 45 k-points, 5 steps) on 16 vCPUs (AMD EPYC), summing to 3.4 min.", "r²SCAN single point, 6 runs: from 31 s (4 atoms, 3,549 k-points) to 83 s (28 atoms, 117 k-points, cell with vacuum) on 4 vCPUs, summing to 4.9 min.", "r²SCAN single point, 4 runs: from 28 s (20 atoms, 169 k-points, cell with vacuum) to 95 s (32 atoms, 104 k-points, cell with vacuum) on 16 vCPUs (AMD EPYC), summing to 3.8 min.", "Together these used 2.8 vCPU-hours.", "These runs were for 5 cuts of its faces together."]}}